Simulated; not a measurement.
{"formula": "BaSbO2At", "space_group": "Cmcm", "property": "refractive index and optical absorption", "method": {"name": "r²SCAN with spin–orbit coupling, by independent particles, with the shift that would give HSE06's gap without the coupling, and without excitons, local fields or phonons", "program": "dft", "known_error": "In our tests it missed 15 measured gaps of compounds of Tl, Pb or Bi by 0.4 eV on average, mostly too low, and eight refractive indices were 4% too high."}, "notes": ["Each transition is smeared by 0.1 eV, which limits how well an onset is placed.", "The remaining notes are on the crystal's structure and ground state.", "Nearly all the compounds of At from which the hull is built are copies of like elements' compounds, so a missing competing phase is likelier than usual.", "Spin–orbit coupling, left out unless a result names it, is strong in At. In our r²SCAN tests it raised four astatides' formation energies by 0.2 eV per At atom, lowered KAtF₄'s by as much, and narrowed the astatides' gaps by up to 0.9 eV.", "The gap in r²SCAN+rVV10 is typically 20 to 30% too narrow, by our tests.", "With spin–orbit coupling a gap in r²SCAN+rVV10 is usually too narrow, so it needn't be nearer the real one than the gap without."], "values": {"refractive_index_at_long_wavelengths": 2.19, "electronic_permittivity": 4.78, "refractive_index_at_589_nm": 2.29, "refractive_index_at_589_nm_by_polarisation": {"along a": 2.29, "along b": 2.25, "along c": 2.32}, "birefringence_at_long_wavelengths": 0.077, "birefringence_at_589_nm": 0.075, "abbe_number": 15, "onset_of_direct_absorption_at_1_per_μm_eV": 3.21, "onset_above_band_gap_eV": 0.31, "onset_of_direct_absorption_at_10_per_μm_eV": 4.03, "direct_absorption_at_589_nm_per_μm": 0, "efficiency_of_an_ideal_solar_cell_0.5_μm_thick_by_direct_absorption_percent": 2.5}, "structure": {"cell": {"a": 6.074, "b": 14.594, "c": 5.657}, "sites": [["Ba", "4c", 0, 0.103, 0.25], ["Sb", "4c", 0, 0.4386, 0.25], ["O", "8e", 0.2886, 0, 0], ["At", "4c", 0, 0.7498, 0.25]], "relaxed_in": "r²SCAN+rVV10", "starting_structure": "a guess, made by putting other elements into another crystal's structure, with its cell estimated from like compounds, by learned potentials and a fit to DFT's volumes"}, "ground_state": {"method": "r²SCAN+rVV10", "program": "dft", "energy_above_hull_meV_per_atom": 0, "magnetic_order": "none"}, "notes_on_the_results": {"notes": ["Every transition is moved up by 0.55 eV, which without the coupling would make the least direct gap 3.57 eV, as in HSE06. The coupling narrows r²SCAN's least direct gap by 0.47 eV, to 2.54 eV, which the shift makes 3.10 eV. It narrows r²SCAN's band gap by 0.52 eV, and the same change turns the 3.42 eV in HSE06 into 2.90 eV.", "Some polarisation reaches 1 per μm at 3.11 eV, and at 3.51 eV all of them do, a spread of 0.39 eV. By axis, it is first reached at 3.11 eV along a, 3.32 eV along b and 3.51 eV along c.", "Up to 10 eV, the mean ε₂, smoothed by 0.1 eV, has peaks of 6.3 at 5.2 eV and 6.7 at 6.2 eV.", "Sunlight (AM1.5G) offers 2.4 mA/cm² above the band gap of 2.90 eV, of which a film 500 nm thick on a mirror, with no reflection at its front, absorbs 1.1 by direct transitions. With only the radiative loss of a perfect absorber with that gap, a film's efficiency would be 2.5%.", "Without the coupling, by the same functional and shift, absorption would reach 1 per μm at 3.81 eV, which is 0.39 eV above its band gap of 3.42 eV; the spread between polarisations would be 0.14 eV; the index at 589 nm would be 2.24; the Abbe number would be 19.3; a film's efficiency would be 0.4%.", "HSE06's own gap with the coupling is 2.80 eV, where this spectrum takes 2.90."]}, "run_times": {"this_property": ["r²SCAN single point, 2 runs (10 atoms): 11 s (36 k-points) and 23 s (160 k-points) on 4 vCPUs (Intel Xeon).", "r²SCAN single point with band energies, 3 runs (10 atoms, 36 k-points): from 19 s (bands at 44 k-points) to 24 s (bands at 64 k-points) on 4 vCPUs (Intel Xeon), summing to 65 s.", "HSE06 single point with band energies (10 atoms, 36 k-points, bands at 7 k-points): 19 s on 16 vCPUs (Intel Xeon).", "r²SCAN+SOC single point with band energies (10 atoms, 36 k-points, with a search for the band edges over many further k-points): 6.0 min on 16 vCPUs (Intel Xeon).", "r²SCAN+SOC single point with independent-particle optics (10 atoms, 162 k-points, 4,374-point k-mesh for the optics, 114 empty bands): 77 min on 32 vCPUs (Intel Xeon).", "r²SCAN single point with independent-particle optics (10 atoms, 162 k-points, 4,374-point k-mesh for the optics, 57 empty bands): 6.5 min on 16 vCPUs (Intel Xeon).", "r²SCAN single point with independent-particle optics (10 atoms, 80 k-points, 57 empty bands, k·p interpolation between the k-points): 9.2 min on 4 vCPUs (Intel Xeon).", "Together these used 45 vCPU-hours."]}}